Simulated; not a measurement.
{"formula": "NiGa2O4", "space_group": "P4_122", "property": "band gap and magnetic moments under pressure", "method": {"name": "r²SCAN+U (U = 2.4 eV on Ni), from cells of slightly less and more volume with the shape and atoms relaxed, at 0 K", "program": "dft", "known_error": "In our tests of r²SCAN on nine mostly stiff crystals without moments, the gap's dE/d ln V was on average 1.0 eV from the measured one and its dE/dP 7 meV per GPa, though a soft crystal's error per GPa can be many times that, and those tests say nothing of a magnet's slopes."}, "notes": ["The remaining notes are on the crystal's structure and ground state.", "In our tests on oxides of divalent Mn or Ni, the gap in r²SCAN with a U was mostly too narrow, by up to 1.8 eV.", "r²SCAN+U can choose the wrong magnetic order, or give one to a crystal that really has none."], "values": {"gap_slope_with_pressure_meV_per_GPa": 26.9, "gap_slope_with_log_volume_eV": -5.73, "least_direct_gap_slope_with_log_volume_eV": -5.91, "log_moment_slope_with_log_volume": 0.01, "hydrostatic_bulk_modulus_GPa": 213}, "structure": {"cell": {"a": 5.85, "c": 8.252}, "sites": [["Ni", "4a", 0, 0.2445, 0], ["Ga", "4b", 0.5, 0.242, 0], ["Ga", "4c", 0.2536, 0.2536, 0.375], ["O", "8d", 0.0104, 0.2589, 0.7503], ["O", "8d", 0.259, 0.4862, 0.9901]], "relaxed_in": "r²SCAN+U (U = 2.4 eV on Ni)", "starting_structure": "a calculated one from the Open Quantum Materials Database"}, "ground_state": {"method": "r²SCAN+U", "program": "dft", "energy_above_hull_meV_per_atom": 0, "band_gap_eV": 2.58, "magnetic_order": "antiferromagnetic"}, "notes_on_the_results": {"notes": ["With 2% less and more volume (steps of 0.02 in ln V), and the shape and atoms relaxed, in the same magnetic order, the pressure changes by +4.45 and −4.07 GPa, which is a bulk modulus of 213 GPa. Each 1% of volume changes a by 0.33% and c by 0.33%.", "The r²SCAN+U gap changes by +115 meV when squeezed and by −115 meV when stretched, so dE/d ln V is −5.73 eV and dE/dP is 26.9 meV per GPa.", "The least direct gap changes by +118 meV when squeezed and by −118 meV when stretched, so its dE/d ln V is −5.91 eV and its dE/dP is 27.7 meV per GPa.", "The integral of the spin density's size, which is 0.29 μB per atom, changes by −0.02% when squeezed and by +0.02% when stretched, so d ln m/d ln V is 0.01."]}, "run_times": {"this_property": ["r²SCAN+U relaxation in a fixed cell, 5 runs (56 atoms, 5×5×5 k-mesh, spin-polarised): from 62 s (2 steps) to 2.2 min (4 steps) on 16 vCPUs (AMD EPYC), summing to 7.6 min.", "r²SCAN+U single point with band energies, 3 runs (56 atoms, 5×5×5 k-mesh, bands at 27 k-points, spin-polarised): 66 to 84 s each on 16 vCPUs (AMD EPYC), summing to 3.7 min.", "Together these used 3.0 vCPU-hours."]}}